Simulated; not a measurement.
{"formula": "ScCrRh4Ga2", "space_group": "P4/mmm", "property": "relaxed structure and formation energy", "method": {"name": "r²SCAN", "program": "dft", "known_error": "On magnetic metals in our tests, it missed measured formation enthalpies by 0.08 eV per atom and volumes by 2% on average. Its competing phases and elements may have used any of our builds. Put on one zero, their energies agreed within 0.13 meV per atom in nine of ten, but about one magnetic run in fifty ended in another state."}, "notes": ["A learned potential took the relaxation's first steps, and DFT finished it. No distortion of lower symmetry was looked for, except any that an order of spins or orbitals brings, so the crystal may be unstable against one.", "The hull is built from a list of measured and predicted phases of these elements, in the same method. Most of those were relaxed by a learned potential and then loosely by DFT, which in a few left the potential's cell as it was.", "In our tests the cohesive energies of 22 transition metals missed by 0.4 eV per atom on average, and a compound carries its elements' errors in proportion.", "The states at the Fermi level are averaged over about 0.1 eV.", "A label such as Ga1 counts that element's sites, in the structure's order.", "Our list of phases has no other structure of this formula, so none was compared.", "r²SCAN puts the magnetic metals Cr, Fe and Co too low in energy beside many of their compounds, so one that has been made can seem unstable, most of all where that element is among its competing phases. In our tests, the formation energies of CoSb, Co₂P, Zr₂Co, HfCo₂, FeGe, FeSi and Cr₃Si lay about 0.1 to 0.2 eV per atom above measured ones, but those of Pt's alloys with Cr or Fe (CrPt₃, FePt, FePt₃ and Fe₃Pt) lay about as far below.", "r²SCAN can give a metal moments that are too large, or that the real one lacks, and can choose the wrong order."], "structure": {"cell": {"a": 4.318, "c": 6.088}, "sites": [["Sc", "1a", 0, 0, 0], ["Cr", "1d", 0.5, 0.5, 0.5], ["Rh", "4i", 0, 0.5, 0.2595], ["Ga", "1b", 0, 0, 0.5], ["Ga", "1c", 0.5, 0.5, 0]], "relaxed_in": "r²SCAN", "before_relaxation": {"source": "a calculated one from the Open Quantum Materials Database", "space_group": "P4/mmm", "cell": {"a": 4.36, "c": 6.108}, "sites": [["Sc", "1a", 0, 0, 0], ["Cr", "1d", 0.5, 0.5, 0.5], ["Rh", "4i", 0, 0.5, 0.2601], ["Ga", "1b", 0, 0, 0.5], ["Ga", "1c", 0.5, 0.5, 0]]}}, "values": {"formation_energy_eV_per_atom": -0.774, "energy_above_hull_meV_per_atom": 0, "cohesive_energy_eV_per_atom": 5.14, "band_gap_eV": 0.0, "states_at_fermi_level_per_eV_per_atom": 0.46, "unenhanced_sommerfeld_coefficient_mJ_per_K2_per_mol_of_atoms": 1.09, "density_g_per_cm3": 9.48, "volume_Å3_per_atom": 14.19, "magnetic_order": "antiferromagnetic", "kind_of_order_is_decided_in_this_method": true, "net_moment_μB_per_formula_unit": 0.0, "dimensions_of_bonding": 3, "is_polar": false, "nearest_neighbours_Å": {"Cr–Rh": 2.61, "Rh–Ga": 2.61, "Sc–Rh": 2.68}, "neighbours": {"Sc": "8 Rh at 2.68 Å and 6 Ga (2 at 3.04 and 4 at 3.05 Å)", "Cr": "8 Rh at 2.61 Å and 6 Ga (2 at 3.04 and 4 at 3.05 Å)", "Rh": "2 Cr at 2.61 Å, 4 Ga (2 at 2.61 and 2 at 2.68 Å), 2 Sc at 2.68 Å and 5 Rh (1 at 2.93 and 4 at 3.05 Å)", "Ga1": "8 Rh at 2.61 Å, 2 Sc at 3.04 Å and 4 Cr at 3.05 Å", "Ga2": "8 Rh at 2.68 Å, 2 Cr at 3.04 Å and 4 Sc at 3.05 Å"}, "lowest_mixture_of_other_formulas": [{"formula": "Rh2CrGa", "space_group": "Fm-3m", "share_of_atoms": 0.5, "formation_energy_eV_per_atom": -0.492, "structure_is_from": "the Materials Project"}, {"formula": "ScRh2Ga", "space_group": "Fm-3m", "share_of_atoms": 0.5, "formation_energy_eV_per_atom": -1.038, "structure_is_from": "the Materials Project"}], "energy_above_that_mixture_meV_per_atom": -10}, "notes_on_the_results": {"notes": ["The formation energy is relative to hcp Sc (ferromagnetic in r²SCAN, unlike the real metal; the moments lower that metal by about 40 meV per Sc atom), antiferromagnetic bcc Cr, fcc Rh and α-Ga."]}, "run_times": {"relaxation_and_ground_state": ["The learned potential PET-OMat, first guess at the structure, which DFT may not use (8 atoms): 8 s on 4 vCPUs (Intel Xeon).", "r²SCAN single point, 10 runs: from 8 s (8 atoms, 392 k-points, light settings) to 31 s (16 atoms, 196 k-points, spin-polarised, light settings) on 4 vCPUs (AMD EPYC), summing to 2.9 min.", "r²SCAN single point, 4 runs (16 atoms, spin-polarised): from 13 s (250 k-points, light settings) to 25 s (384 k-points) on 16 vCPUs (AMD EPYC), summing to 78 s.", "r²SCAN relaxation, 2 runs (spin-polarised, 5 steps): 13 s (8 atoms, 360 k-points) and 27 s (16 atoms, 180 k-points) on 16 vCPUs (AMD EPYC).", "r²SCAN single point with band energies (16 atoms, 384 k-points, bands at 168 k-points, spin-polarised): 52 s on 16 vCPUs (AMD EPYC).", "Together these used 58 vCPU-minutes."]}}